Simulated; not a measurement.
{"title": "A matched pair for the selective deposition of Ru: Ru(EtCp)₂, with C₆H₆ as the inhibitor, on Cu(111) and on SiOCH", "precursor": "Ru(EtCp)₂ [bis(ethylcyclopentadienyl)ruthenium]", "inhibitor": "C₆H₆ [benzene]", "series": ["Selective deposition: Ru(EtCp)₂ [bis(ethylcyclopentadienyl)ruthenium], after each inhibitor, on two surfaces. The first is bare Cu(111), and the second is methylated amorphous SiO₂ (a model of SiOCH), with 2.8 Si–CH₃ and 1.4 OH per nm²"], "method": "Plane-wave PAW DFT, on periodic slabs. Learned potentials quenched any glass and proposed the poses and paths, and r²SCAN+rVV10 refined the lowest, so it gives the structures, bond lengths and charges. The other functionals' energies are single points on those structures, with hybrids only where the slab has a gap. A lower pose or path may exist, and only a few sorts of first reaction were searched.", "known_errors": "Such calculations failed our test of whether they predict a measured selectivity. A kinetic rule, which we fixed beforehand, turned their energies into a call of growth on one surface, on the other, or with no selectivity. It was right for 22 of 50 published cases (44%), where always saying “no selectivity” is right for 25. Of the 25 selective cases it got 6 and had 3 backwards, and it called 9 of the other 25 selective. Where all the functionals agreed it was right for 19 of 38. On 24 further cases it got 11, as does that same guess. This tests the slabs, the energies and that rule together, and says nothing of any one energy's accuracy. The simpler comparisons of rates that are given here weren't tested themselves, and neither they nor the methods' agreement should be read as a forecast of whether or where a film grows. Each surface is one small, ideal patch, which is taken to stay as it is. A rate is that of the most reactive site that was found, however scarce, so a face with few such sites can seem as reactive as one with many. Steps, grain boundaries, dirt, later reactions, the precursor's decomposition in the gas and the growth of nuclei are left out, so a ratio of first steps' rates isn't a film's selectivity. This method's transition states missed our check against measurements: r²SCAN+rVV10 put 18 of 19, mostly of small molecules on silicon and metals, lower against the gas than experiments do, and was off by 0.38 eV on average (76% of their mean size, or 3.7 decades in a rate at 250 °C), and rev-vdW-DF2 by 0.30 eV (59%). A second check judged r²SCAN+rVV10's mean errors by pass marks that we fixed beforehand. Its measurements are mostly of small molecules, and its desorptions mostly of weakly bound ones, near 200 K. The 55 free-energy barriers to desorption from metals were 22% off, mostly too high, which passes, but is no better than guessing one value for all (rev-vdW-DF2 was 30% off, mostly too low, and misses). Without Au and Ag r²SCAN+rVV10's error is 32%, which would miss. The 31 on bare oxides and graphite were 18% off, which passes (rev-vdW-DF2 was 29% off, and misses). The 20 prefactors of desorption were 1.5 decades off, mostly too high, which only just passes, but is no better than guessing one value for all. The 16 free-energy barriers to a first reaction on metals were 26% off, mostly too low, which misses (rev-vdW-DF2 was 26% off, mostly too low, and misses). The 14 free-energy barriers to a layer's decomposition on metals were 51% off, mostly too high, which misses, and is no better than guessing one value for all (rev-vdW-DF2 was 50% off, and misses). The worst was four times too high, in a perfect layer that left its fragments no free site, and 3 more layers gave no value. The 10 chances that a precursor reacts at a collision were 4.2 decades off, too high in 8, which misses, and is no better than guessing one value for all (rev-vdW-DF2 was 4.0 decades off, too high in 8, and misses). About half of those references are our estimates from the dose that saturates a face, whereas the calculation is for its best site. The 12 chances that H₂ or CH₄ reacts at a collision with a metal were 1.6 decades off, too high in 12, which passes (rev-vdW-DF2 was 1.0 decades off, too high in 10, and passes). The 43 full layers' densities were 27% off, which misses. On metals the outcome was right for 42 of 43 molecules that react on heating, and 18 of 27 that leave whole, which misses. Another 5 of its slowest cases hadn't ended. No rate was checked for a precursor of Mo, Ru or Hf, on a native oxide, or for any precursor on a layer. The SiOCH slab may not be in its lowest form. ", "definitions": "Energies are electronic ones, in eV, with no zero-point term. A binding energy, a top and a reaction energy count from the surface and the molecule apart, and are negative where they lie lower. A reaction's top is its highest saddle, or what stands in for one, and its products may lie higher still. Its barrier is that top above the whole molecule's bound state, as it's given. No barrier was searched between that state and the gas or a path's start, so the desorption barrier is taken as the binding's size. A reaction's values are those of the site where its path was followed, and its product may lie lower at another. A table of the fastest reaction's rates takes each method's own fastest at each temperature. A star marks what is bound to the surface, and ·H a molecule or ligand that has taken up a hydrogen.", "rates": {"about": "Rates are by transition-state theory, from each named method's energies on r²SCAN+rVV10's structures, with a value for each temperature. The spread is the range of the methods' logarithms. rev-vdW-DF2 and optB88-vdW are close kin, so their agreement shows little. Gases are ideal, with their translation, rigid rotation, symmetry number and spin. Calculated vibrations are r²SCAN+rVV10's harmonic ones, of the whole molecule and of the surface's light atoms that it engages. A small imaginary one counts as real, and any under 50 cm⁻¹ is raised to that. Estimated vibrations come from a rule of ours, which turns a gas's rigid motions into soft vibrations and is fitted to calculated ones, so their prefactors are only typical ones. On 919 calculated states, most of them outside that fit, it misses the free energy's thermal part by 12% on average (about 13-fold in a rate at 280 °C), and by far more with bulky ligands, so it's shifted to match a like calculated state where there is one. Every site is taken to cover 0.2 nm², to match the calculated one, to ignore its neighbours and to trap each molecule that strikes it while it's empty. Desorption follows from that by detailed balance. “At once” marks a constant over kT/h, about 10¹³ s⁻¹, where this theory fails and no spread is given. A reaction's rate is how fast an unreacted site is converted for good, if that were its only reaction. A product can fall back until its by-product leaves, or until a further step uses it up, which is assumed to take a second. Only the time that a site spends unreacted is counted, so a rate can exceed that step's. An H atom that splits off an arriving molecule on a metal is assumed not to return. The rate includes the wait for a molecule, so it can't exceed the collisions, and methods that all reach that limit may still differ on the barrier. Tunnelling, other conformers and a weakly bound molecule's free gliding are left out, so the spread isn't the whole error. These are single steps on an ideal face, and not rates of growth.", "celsius": [150, 250, 350], "pressures_Pa": {"precursor": 10, "inhibitor": 100}}, "surfaces": {"Cu(111)": {"is": "bare Cu(111)", "work_function_eV": {"r²SCAN+rVV10": 4.93}}, "SiOCH": {"is": "methylated amorphous SiO₂ (a model of SiOCH), with 2.8 Si–CH₃ and 1.4 OH per nm²", "note": "This is one patch of 1.5 nm² of one glass, whose sites differ from each other and from other patches'. It has strained small rings, and hollows about 5 Å deep. Its methyls are all on top, where a real low-k film also has them inside, and often pores.", "slab's_band_edges_from_the_vacuum_eV": {"r²SCAN+rVV10": {"highest_filled": -7.73, "lowest_empty": -1.43}, "HSE06-D3(BJ)": {"highest_filled": -8.57, "lowest_empty": -1.24}}}}, "precursor_on_the_clean_surfaces": {"Cu(111)": {"cell": "0.88 nm², 64 atoms before the gas, 4×4 k-points and 510 eV", "whole_molecule": {"held_by": "no bond or hydrogen bond, going by distances", "shortest_distances_Å": {"its H to the face's Cu": 2.29}, "bader_charge_of_the_bound_molecule_e": -0.06, "binding_energy_eV": {"r²SCAN+rVV10": -1.11, "rev-vdW-DF2": -0.88, "optB88-vdW": -1.16, "spread": "0.28 eV (25%)"}, "vibrations": "calculated", "desorption": {"log10_prefactor_per_second_at_250_C": 16.8, "log10_rate_constant_per_second": {"r²SCAN+rVV10": [4.1, 6.6, 8.2], "rev-vdW-DF2": [6.8, 8.8, 10.0], "optB88-vdW": [3.6, 6.1, 7.8], "spread": [3.2, 2.7, 2.2]}}}, "fastest_reaction_by_r²SCAN+rVV10_at_250_C": {"equation": "Ru(EtCp)₂ → C₁₄H₁₇Ru* + H*, by C–H scission", "doubts": ["Some of these results are doubtful; see the notes after them."], "sort": "scission of one of its C–H bonds", "lengths_at_its_top_Å": {"C–H, parting": 1.61}, "bader_charge_of_the_gas's_atoms_at_its_end_e": -0.65, "barrier_eV": {"r²SCAN+rVV10": 1.07, "rev-vdW-DF2": 1.22, "optB88-vdW": 1.33, "spread": "0.26 eV (24%)"}, "top_eV": {"r²SCAN+rVV10": -0.04, "rev-vdW-DF2": 0.34, "optB88-vdW": 0.17, "spread": "0.38 eV"}, "reaction_energy_eV": {"r²SCAN+rVV10": -1.02, "rev-vdW-DF2": -0.47, "optB88-vdW": -0.62, "spread": "0.55 eV (54%)"}, "vibrations": "calculated and estimated", "log10_prefactor_per_second_at_250_C": 12.4, "notes_on_the_results": {"doubts": ["By r²SCAN+rVV10 at 250 °C its H could return within a second, so its rate holds only if that H is carried off.", "On its path the molecule comes near its periodic image, so the values include that contact."]}}, "log10_rate_of_the_fastest_reaction_per_site_per_second": {"r²SCAN+rVV10": [1.4, 1.3, 1.0], "rev-vdW-DF2": [-2.8, -2.4, -2.1], "optB88-vdW": [-1.5, -0.8, -0.7], "spread": [4.2, 3.7, 3.1]}, "other_reactions": [{"equation": "Ru(EtCp)₂ → Ru(EtCp)* + EtCp*", "doubts": ["Its top is the highest structure on the lowest way through all that DFT's search calculated, and may be no true saddle.", "Some of these results are doubtful; see the notes after them."], "r²SCAN+rVV10": {"top_eV": 0.21, "reaction_energy_eV": -0.8}, "notes_on_the_results": {"doubts": ["At 250 °C its product mostly falls back.", "On its path the molecule comes near its periodic image, so the values include that contact."]}}]}, "SiOCH": {"cell": "1.45 nm², 109 atoms before the gas, 1×1 k-points and 540 eV", "whole_molecule": {"held_by": "no bond or hydrogen bond, going by distances", "shortest_distances_Å": {"its C to the face's H": 2.1}, "bader_charge_of_the_bound_molecule_e": 0.03, "binding_energy_eV": {"r²SCAN+rVV10": -0.84, "rev-vdW-DF2": -0.77, "optB88-vdW": -1.1, "HSE06-D3(BJ)": -0.97, "ωB97M-V": -0.9, "spread": "0.33 eV (39%)"}, "vibrations": "calculated", "desorption": {"log10_prefactor_per_second_at_250_C": 17.3, "log10_rate_constant_per_second": {"r²SCAN+rVV10": [8.6, 10.3, 11.4], "rev-vdW-DF2": [9.3, 10.9, 11.9], "optB88-vdW": [5.5, 7.8, 9.3], "HSE06-D3(BJ)": [7.0, 9.0, 10.3], "ωB97M-V": [7.8, 9.6, 10.8], "spread": [3.8, 3.1, 2.6]}}}, "fastest_reaction_by_r²SCAN+rVV10_at_250_C": {"equation": "O–H* + Ru(EtCp)₂ → O–Ru(EtCp)* + EtCpH", "doubts": ["Some of these results are doubtful; see the notes after them."], "sort": "exchange of its EtCp with the face's O–H", "lengths_at_its_top_Å": {"O–H, parting": 1.24, "H–C, forming": 1.35, "Ru–O, forming": 2.17}, "barrier_eV": {"r²SCAN+rVV10": 2.02, "rev-vdW-DF2": 1.98, "optB88-vdW": 1.91, "HSE06-D3(BJ)": 2.21, "ωB97M-V": 2.35, "spread": "0.44 eV (22%)"}, "top_eV": {"r²SCAN+rVV10": 1.18, "rev-vdW-DF2": 1.2, "optB88-vdW": 0.81, "HSE06-D3(BJ)": 1.24, "ωB97M-V": 1.44, "spread": "0.63 eV (53%)"}, "reaction_energy_with_the_by_product_in_the_gas_eV": {"r²SCAN+rVV10": 1.98, "rev-vdW-DF2": 1.89, "optB88-vdW": 1.57, "HSE06-D3(BJ)": 1.96, "ωB97M-V": 2.02, "spread": "0.45 eV (23%)"}, "desorption_barrier_of_the_by_product_eV": {"r²SCAN+rVV10": 1.73, "rev-vdW-DF2": 1.62, "optB88-vdW": 1.71, "HSE06-D3(BJ)": 1.57, "ωB97M-V": 1.57, "spread": "0.16 eV (9%)"}, "vibrations": "calculated", "log10_prefactor_per_second_at_250_C": 12.2, "notes_on_the_results": {"doubts": ["A stretch of its way has no located saddle, and a higher one may lie there."]}}, "log10_rate_of_the_fastest_reaction_per_site_per_second": {"r²SCAN+rVV10": [-18.6, -14.5, -11.5], "rev-vdW-DF2": [-17.8, -13.6, -10.9], "optB88-vdW": [-13.9, -10.6, -8.3], "HSE06-D3(BJ)": [-18.7, -14.3, -11.4], "ωB97M-V": [-19.5, -15.1, -12.5], "spread": [5.6, 4.5, 4.2]}}}, "inhibitor_on_the_clean_surfaces": {"Cu(111)": {"cell": "0.88 nm², 64 atoms before the gas, 4×4 k-points and 510 eV", "whole_molecule": {"held_by": "no bond or hydrogen bond, going by distances", "shortest_distances_Å": {"its C to the face's Cu": 2.8}, "bader_charge_of_the_bound_molecule_e": 0.02, "binding_energy_eV": {"r²SCAN+rVV10": -0.79, "rev-vdW-DF2": -0.54, "optB88-vdW": -0.63, "spread": "0.25 eV (32%)"}, "vibrations": "calculated", "desorption": {"log10_prefactor_per_second_at_250_C": 14.9, "log10_rate_constant_per_second": {"r²SCAN+rVV10": [6.5, 8.2, 9.2], "rev-vdW-DF2": [9.6, 10.6, 11.3], "optB88-vdW": [8.4, 9.7, 10.5], "spread": [3.1, 2.4, 2.1]}}}, "fastest_reaction_by_r²SCAN+rVV10_at_250_C": {"equation": "C₆H₆ → C₆H₅* + H*, by C–H scission", "doubts": ["Some of these results are doubtful; see the notes after them."], "sort": "scission of one of its C–H bonds", "lengths_at_its_top_Å": {"C–H, parting": 1.77}, "bader_charge_of_the_gas's_atoms_at_its_end_e": -0.7, "barrier_eV": {"r²SCAN+rVV10": 1.57, "rev-vdW-DF2": 1.66, "optB88-vdW": 1.81, "spread": "0.24 eV (15%)"}, "top_eV": {"r²SCAN+rVV10": 0.78, "rev-vdW-DF2": 1.12, "optB88-vdW": 1.18, "spread": "0.40 eV (51%)"}, "reaction_energy_eV": {"r²SCAN+rVV10": 0.0, "rev-vdW-DF2": 0.43, "optB88-vdW": 0.46, "spread": "0.46 eV"}, "vibrations": "calculated", "log10_prefactor_per_second_at_250_C": 12.6, "notes_on_the_results": {"doubts": ["By r²SCAN+rVV10 at 250 °C its H could return within a second, so its rate holds only if that H is carried off."]}}, "log10_rate_of_the_fastest_reaction_per_site_per_second": {"r²SCAN+rVV10": [-5.2, -3.6, -2.5], "rev-vdW-DF2": [-9.2, -6.9, -5.3], "optB88-vdW": [-9.9, -7.5, -5.8], "spread": [4.7, 3.9, 3.3]}}, "SiOCH": {"cell": "1.45 nm², 109 atoms before the gas, 1×1 k-points and 540 eV", "whole_molecule": {"held_by": "no bond or hydrogen bond, going by distances", "shortest_distances_Å": {"its C to the face's H": 2.63}, "bader_charge_of_the_bound_molecule_e": 0.03, "binding_energy_eV": {"r²SCAN+rVV10": -0.58, "rev-vdW-DF2": -0.53, "optB88-vdW": -0.75, "HSE06-D3(BJ)": -0.7, "ωB97M-V": -0.65, "spread": "0.22 eV (38%)"}, "vibrations": "calculated", "desorption": {"log10_prefactor_per_second_at_250_C": 15.1, "log10_rate_constant_per_second": {"r²SCAN+rVV10": [9.5, 10.6, 11.3], "rev-vdW-DF2": [10.0, 11.0, 11.6], "optB88-vdW": [7.4, 8.9, 9.8], "HSE06-D3(BJ)": [8.1, 9.4, 10.3], "ωB97M-V": [8.7, 9.9, 10.7], "spread": [2.6, 2.1, 1.8]}}}, "reactions": "None was found, of the sorts that are searched."}}, "inhibitor_layers": {"Cu(111)": {"no_layer": "No layer was built, since by r²SCAN+rVV10 the whole molecule leaves within a second even at 100 °C, and no reaction that was found would leave a lasting product within an hour at 1 kPa and up to 400 °C."}, "SiOCH": {"no_layer": "No layer was built, since by r²SCAN+rVV10 the whole molecule leaves within a second even at 100 °C, and no reaction that was found would leave a lasting product within an hour at 1 kPa and up to 400 °C."}}, "comparison": {"about": "These are calculated steps on ideal slabs, and no forecast of whether or where a film grows, even where the methods agree. A rule that we built on such steps called 22 of 50 published cases of selective deposition rightly (44%), where always saying “no selectivity” gets 25. What follows comes from the same states as the rates above. The precursor's uptake is how often an empty site gains it for at least a second. Where the bound molecule stays that long, every collision is assumed to count, less any that a calculated saddle before that state turns back. Otherwise it's the collisions times the chance of its likeliest reaction that leaves its central atom there. It has a range where a product can fall back or carry that atom off, or where the whole molecule, if it ignored its neighbours, would fill most sites but leaves within a second, as the further step that uses that state up takes a second or no time. Where r²SCAN+rVV10 has a by-product leave within that second, its calculated exit is the further step, and gives no range. By our own criterion the inhibitor stays where a lone molecule takes the layer's form within 100 s at 100 Pa, and then can't return to the gas within a second. A form that loses an H to a metal, or an acidic one to a bare metallic nitride's N or a metal's adsorbed O (whose hop to the metal is assumed), stays instead unless it's over 0.2 eV uphill in free energy, with that H adsorbed or gone as H₂ at 0.1 Pa, and always where we lack the H's energy. The layer is then taken to be complete, unless heat removes one of its molecules, or takes one over the top of a scission on a metal (other than a β hydrogen's), within a second, which may only thin it, and the precursor then has no rate. Nor has it where a form that wouldn't last crosses such a top, or loses one of two fragments other than H, sooner than it returns to the gas. Otherwise, where no form stays the surface is taken to be clean, though a few molecules may still break there, and where only another form does, whose layer wasn't calculated, the precursor has no rate. A layer is full by our own cut-off on what a further molecule gains, and a missing molecule's site is as it was before the inhibitor came. Further bonds, cross-links and reactions of a molecule's leftover ligands are left out, and only a few sorts of loss were searched. A form that has given off a by-product is assumed not to return, though on a hydroxylated oxide it might, by taking a neighbouring OH's proton.", "the_inhibitor's_fate": {"Cu(111)": {"r²SCAN+rVV10": ["doesn't stay", "doesn't stay", "doesn't stay"], "rev-vdW-DF2": ["doesn't stay", "doesn't stay", "doesn't stay"], "optB88-vdW": ["doesn't stay", "doesn't stay", "doesn't stay"]}, "SiOCH": {"r²SCAN+rVV10": ["doesn't stay", "doesn't stay", "doesn't stay"], "rev-vdW-DF2": ["doesn't stay", "doesn't stay", "doesn't stay"], "optB88-vdW": ["doesn't stay", "doesn't stay", "doesn't stay"], "HSE06-D3(BJ)": ["doesn't stay", "doesn't stay", "doesn't stay"], "ωB97M-V": ["doesn't stay", "doesn't stay", "doesn't stay"]}}, "log10_of_the_precursor's_uptake_on_Cu(111)_over_that_on_SiOCH": {"without the inhibitor": {"r²SCAN+rVV10": ["16.4 to 22.8", 15.8, 12.6], "rev-vdW-DF2": ["12.1 to 15.0", 11.2, 8.9], "optB88-vdW": ["9.4 to 18.1", 9.8, 7.6], "spread": [7.8, 6.0, 5.0]}}, "at_250_C": {"the inhibitor": "By r²SCAN+rVV10, on Cu(111) the inhibitor doesn't stay, and on SiOCH it doesn't stay.", "without the inhibitor": "By r²SCAN+rVV10, on Cu(111) the precursor is taken up by reacting (Ru(EtCp)₂ → C₁₄H₁₇Ru* + H*, by C–H scission), at about 10^1 s⁻¹. On Cu(111) that holds only if the H that it loses doesn't return. On SiOCH the precursor is taken up by reacting (O–H* + Ru(EtCp)₂ → O–Ru(EtCp)* + EtCpH), at under 10^-10 s⁻¹. On SiOCH part of that reaction's way has no calculated top, so the rate may be too high. Its calculated uptake is at least tenfold faster on Cu(111) by all 3 methods."}}, "run_times": {"about": "Measured hours of all the calculations that this pair draws on, most of which other records share. A card is a GPU.", "programs": ["dft", "dft", "PET-MAD-S 1.6.0", "simple-dftd3 1.7"], "r²SCAN+rVV10": {"core_hours": 719.27, "card_hours": 0.04}, "rev-vdW-DF2": {"core_hours": 26.87}, "optB88-vdW": {"core_hours": 23.77}, "HSE06-D3(BJ)": {"core_hours": 0.15, "card_hours": 0.04}, "ωB97M-V": {"core_hours": 0.32, "card_hours": 0.1}, "searches, and other runs": {"core_hours": 155.27, "card_hours": 0.06}}}